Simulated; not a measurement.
{"formula": "PbBrF", "space_group": "P4/nmm", "property": "Bader charges", "method": {"name": "r²SCAN, with Bader's analysis of the density", "program": "our DFT code", "known_error": "In our tests on over 100 crystals, our DFT code's and VASP's mean charges of an element differed by 0.01 e in the median, and by about 0.3 e at most, in perchlorates, where our DFT code's match a calculation with all the electrons."}, "notes": ["A Bader charge is not an oxidation state: in a salt it's usually smaller, and in an alloy it also counts how the atoms share the space.", "Our own script averages the atoms' charges, and gives any maximum of the density on a bond between two like atoms of a non-metal or metalloid to those atoms.", "The values leave out spin–orbit coupling.", "The remaining notes are on the crystal's structure and ground state.", "Without spin–orbit coupling, the gap in r²SCAN of a halide of Tl or Pb is typically about 10% too narrow.", "With spin–orbit coupling a gap in r²SCAN is usually too narrow, so it needn't be nearer the real one than the gap without."], "structure": {"origin_choice": 2, "cell": {"a": 4.177, "c": 7.746}, "sites": [["Pb", "2c", 0.25, 0.25, 0.1886], ["Br", "2c", 0.25, 0.25, 0.6535], ["F", "2a", 0.75, 0.25, 0]], "relaxed_in": "r²SCAN", "starting_structure": "a measured one from the Crystallography Open Database"}, "values": {"mean_charges_e": {"Pb": 1.45, "Br": -0.65, "F": -0.8}, "mean_basin_volumes_Å3": {"Pb": 21.6, "Br": 32.8, "F": 13.2}}, "ground_state": {"method": "r²SCAN", "program": "our DFT code", "energy_above_hull_meV_per_atom": 0, "magnetic_order": "none"}, "run_times": {"this_property": ["Our DFT code, r²SCAN single point with Bader charges (6 atoms, 294 k-points): 7 s on 4 vCPUs (AMD EPYC)."]}}